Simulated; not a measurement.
{"formula": "Sc6NiCu", "space_group": "I4/mmm", "property": "electric field gradients and quadrupole couplings", "method": {"name": "r²SCAN", "program": "our DFT code", "known_error": "In our tests on 74 crystals, none a known magnet or with a U, 83 quadrupole couplings lay typically 10% from the measured ones, but small ones can be far off, and in four salts with nearly degenerate d orbitals Fe's Mössbauer splittings were mostly 1.6 to 3 times too large."}, "notes": ["The gradients are for atoms at rest. Vzz is the tensor's principal value of largest size. A coupling is the size of eQVzz/h, for the isotope's tabulated quadrupole moment Q (Stone, IAEA, INDC(NDS)-0833, 2021). A site's number counts its element's sites in the structure's order.", "The gradient at Ni is less sure than the known error says. In our repeats of gradients over 0.3 × 10²¹ V/m² that passed our other checks, our DFT code's and VASP's sizes differed by over a quarter at 17 of 48 sites of Ni and 12 of 44 of Ir, against 4% of all others.", "The gradients are those of the magnetic state, whose order, uneven filling of the orbitals or slight distortion can give a site a gradient or an asymmetry that the structure's symmetry forbids. Where it makes a site's atoms differ, the largest is given. An NQR line leaves out the hyperfine field of that order, which would split it.", "The remaining notes are on the crystal's structure and ground state.", "r²SCAN can give a metal moments that are too large, or that the real one lacks, and can choose the wrong order."], "caution": "Some of these results are doubtful; see the notes after them.", "structure": {"cell": {"a": 4.565, "c": 15.983}, "sites": [["Sc", "4e", 0, 0, 0.2498], ["Sc", "8g", 0, 0.5, 0.0971], ["Ni", "2a", 0, 0, 0], ["Cu", "2b", 0, 0, 0.5]], "relaxed_in": "r²SCAN", "starting_structure": "a calculated one from the Alexandria database"}, "values": {"sites": {"Sc1": {"Vzz_1e21_V_per_m2": -0.31, "asymmetry": 0.0, "isotope": "45Sc", "quadrupole_coupling_size_MHz": 1.66, "highest_NQR_line_MHz": 0.356}, "Sc2": {"Vzz_1e21_V_per_m2": -0.13, "asymmetry": 0.01, "isotope": "45Sc", "quadrupole_coupling_size_MHz": 0.67, "highest_NQR_line_MHz": 0.144}, "Ni": {"Vzz_1e21_V_per_m2": 0.58, "asymmetry": 0.0, "isotope": "61Ni", "quadrupole_coupling_size_MHz": 2.29, "highest_NQR_line_MHz": 1.15}, "Cu": {"Vzz_1e21_V_per_m2": -0.53, "asymmetry": 0.0, "Vzz_axis": "along c", "isotope": "63Cu", "quadrupole_coupling_size_MHz": 2.83, "highest_NQR_line_MHz": 1.41}}}, "ground_state": {"method": "r²SCAN", "program": "our DFT code", "energy_above_hull_meV_per_atom": 68, "magnetic_order": "antiferromagnetic", "kind_of_order_is_decided_in_this_method": false}, "notes_on_the_results": {"notes": ["By Löwdin's projections, Cu's d orbitals hold 9.68 electrons, and dxy + dx²−y² − (dxz + dyz)/2 − dz² is 0.00, with z along the axis of Vzz. These counts move charge from anions to cations, so they compare only between sites with like neighbours, and to about 0.03 electron. A positive imbalance makes Vzz more positive, but uneven p orbitals, which aren't counted, often outweigh it.", "At Sc1, Sc2 and Ni, a coarser mesh of k-points may change the gradient by up to a quarter, or by 0.04 × 10²¹ V/m² where it is small.", "The remaining notes are on the crystal's structure and ground state.", "The magnetic order is undecided, since the lowest states are too close to rank with confidence."]}, "run_times": {"this_property": ["Our DFT code, r²SCAN single point with electric field gradients, 2 runs (16 atoms, spin-polarised): 29 s (256 k-points) and 64 s (588 k-points) on 16 vCPUs (AMD EPYC).", "Our DFT code, r²SCAN single point (16 atoms, 256 k-points, spin-polarised): 48 s on 16 vCPUs (AMD EPYC).", "Together these used 38 vCPU-minutes."]}}